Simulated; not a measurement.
{"material": "Pmc2₁ AlGaN₂(100) on P4/mmm TiAl(101)", "what": "A dielectric film's permittivity, and the inverse capacitance of its ideal interface, calculated in r²SCAN+rVV10", "check_against_measurements": "The interface capacitance from this method failed its check against measurements, so it is only an ideal, abrupt interface's and shouldn't be taken for a real device's. On six measured capacitors it did worse than guessing, being about 60 m²/F too low for two of amorphous Al₂O₃, for which sapphire stood in, and from 7 too low to 9 too high for the others. The permittivities were far better than guessing, but also missed the bars that were set beforehand: the static one through a few crystals with soft modes, and the electronic one narrowly.", "cell": {"method": "Both lattices are from r²SCAN+rVV10 in VASP, and the electrode is strained to fit the film. This is the pair's smallest fit, whose faces needn't be those that would grow. The learned potential PET-MAD, with D3's dispersion, relaxed 32 placings and chose the endings and how the two lie. r²SCAN+rVV10 in our DFT code then relaxed the stack to 0.01 eV/Å, within any symmetry that it nearly had, and with the electrode's last 3 Å held where that potential left it. The DFT runs have no spin. It wasn't searched for unstable modes, and nothing tests whether the two would react.", "film": {"bulk_lattice_lengths_A": [3.141, 5.435, 5.088], "atoms": 56, "thickness_between_outer_atoms_A": 20.5, "plane_at_the_interface_before_relaxing": "2 Ga and 2 N"}, "electrode": {"bulk_lattice_lengths_A": [2.806, 2.806, 4.061], "atoms": 20, "thickness_between_outer_atoms_A": 9.6, "plane_at_the_interface_before_relaxing": "2 Ti and 2 Al", "strain_in_the_plane": "+3.1% and −3.2%"}, "shortest_distance_across": "1.95 Å, from the electrode's Al to the film's N"}, "warnings": ["The film is one ordered cell that stands in for an alloy, and its face is named on that cell's axes."], "definitions": "The permittivity is along the film's normal. For a film of thickness t, 1/C per area is t/(ε ε₀) plus this one interface's inverse capacitance, and a capacitor's other interface adds its own. t counts from where the film would begin if all its atoms had the density of its middle, and each Å by which that plane is moved into the film adds 11.29/ε m²/F. A negative value only means that the film acts thinner than t. The added oxide thickness is the same quantity in Å of SiO₂. The electrode's imperfect screening is included. A small part of that, the Fermi level's rise within its bands, was worked out from its levels outside the program. Here t counts from 1.06 Å above the electrode's highest atom. Our DFT code's own output counts t from the input's dielectric_boundary, midway between the two sides, and lacks that small part, so it prints another value.", "with_relaxed_ions": {"method": "r²SCAN+rVV10, on 5×5 k-points with 0.15 eV of Gaussian smearing. A charged sheet over the film draws in 3×10¹² electrons per cm², and the values come from a straight line through the potential's change in the film. The ions relax in its field, at 0 K, with the film free along its normal and in shear but clamped in its plane. Constant forces cancel those that the first relaxation left.", "program": "Our DFT code (PAW, 500 eV)", "known_error": "The permittivity was a median of 4% from measurements at room temperature, on 39 crystals, but four of the five measured above 30 came out 18 to 110% too high. The inverse capacitance failed its check, and in trials on about 40 stacks a thicker film, a tighter relaxation or an electrode's finer k-mesh moved it by up to 0.8 m²/F, but for one that then fell into another structure.", "errors_from_the_lines_bend_and_any_leak_alone": {"permittivity": 0.04, "inverse_capacitance_m2_per_F": 0.07}, "static_permittivity": 8.76, "inverse_interface_capacitance_m2_per_F": -0.5, "added_oxide_thickness_A": -0.2}, "with_frozen_ions": {"method": "r²SCAN+rVV10, on 5×5 k-points with 0.15 eV of Gaussian smearing. A charged sheet over the film draws in 3×10¹² electrons per cm², and the values come from a straight line through the potential's change in the film. The ions are frozen.", "program": "Our DFT code (PAW, 500 eV)", "known_error": "The permittivity was 5% too high on average, against 36 measured crystals. This inverse capacitance wasn't compared with measurements. A k-mesh twice as fine moved it by up to 0.3 m²/F on ten electrodes. VASP repeated it within 0.5 on five of the six stacks that had a value in both codes.", "errors_from_the_lines_bend_and_any_leak_alone": {"permittivity": 0.02, "inverse_capacitance_m2_per_F": 0.1}, "electronic_permittivity": 4.76, "inverse_interface_capacitance_m2_per_F": -1.0, "added_oxide_thickness_A": -0.4}, "bulk_crystal": {"method": "The dielectric response of the film's bulk crystal in r²SCAN+rVV10, along the film's normal, at 0 K and in a fixed cell", "program": "our DFT code", "known_error": "Against measurements, the electronic value was 5% too high on average (41 crystals). The static one was a median of 5% off (43), but up to 60% too high where a mode is soft, and over three times too high in rutile.", "pressure_at_this_lattice_GPa": -0.4, "static_permittivity": 8.63, "electronic_permittivity": 4.74}, "structure": {"about": "As relaxed above. The first 56 atoms are the film's.", "cell_in_the_plane_A": [[5.088, 0.0], [0.0, 5.435]], "symbols": "Al Al N N Ga Ga N N Al Al N N Ga Ga N N Al Al N N Ga Ga N N Al Al N N Ga Ga N N Al Al N N Ga Ga N N Al Al N N Ga Ga N N Al Al N N Ga Ga N N Ti Al Ti Al Ti Al Ti Al Ti Al Ti Al Ti Al Ti Al Ti Al Ti Al", "positions_A": "2.76 3.65 37.62; 5.30 2.19 37.62; 1.00 3.80 37.83; 3.54 2.04 37.83; 0.32 4.74 36.30; 2.87 1.10 36.30; 3.45 4.70 36.25; 0.91 1.14 36.25; 2.86 3.82 34.66; 0.32 2.02 34.66; 0.97 3.80 34.68; 3.51 2.04 34.68; 0.32 4.72 33.11; 2.86 1.12 33.11; 3.45 4.70 33.10; 0.90 1.14 33.10; 2.86 3.82 31.53; 5.40 2.02 31.53; 0.97 3.79 31.54; 3.51 2.05 31.54; 5.40 4.72 29.97; 2.86 1.12 29.97; 3.44 4.70 29.96; 0.90 1.14 29.97; 2.86 3.82 28.40; 5.40 2.02 28.40; 0.97 3.79 28.40; 3.51 2.05 28.40; 5.40 4.72 26.83; 2.86 1.12 26.83; 3.44 4.70 26.82; 0.90 1.14 26.83; 2.86 3.82 25.25; 5.40 2.02 25.26; 0.97 3.79 25.26; 3.51 2.05 25.26; 5.40 4.72 23.69; 2.86 1.12 23.69; 3.44 4.70 23.68; 0.90 1.14 23.70; 2.86 3.82 22.11; 5.40 2.02 22.13; 0.97 3.78 22.11; 3.51 2.05 22.13; 5.40 4.72 20.55; 2.85 1.11 20.57; 3.44 4.70 20.52; 0.90 1.13 20.57; 2.86 3.83 18.94; 5.41 1.99 18.99; 0.98 3.75 18.99; 3.53 2.07 19.03; 0.33 4.66 17.43; 2.87 1.21 17.45; 3.43 4.67 17.33; 0.92 1.07 17.51; 2.30 5.32 6.12; 4.87 1.24 6.00; 3.91 5.32 8.40; 1.37 1.24 8.37; 0.42 5.32 10.71; 2.97 1.24 10.70; 2.00 5.34 13.03; 4.56 1.23 13.04; 3.66 5.24 15.41; 1.01 1.29 15.57; 2.30 2.60 6.12; 4.87 3.96 6.00; 3.91 2.60 8.40; 1.37 3.96 8.37; 0.43 2.60 10.69; 2.96 3.96 10.69; 2.00 2.59 12.99; 4.54 3.96 12.98; 3.57 2.58 15.22; 1.03 3.93 15.11"}, "run_times": ["structure search with the learned potential PET-MAD and D3 (76 atoms): 174 s on 16 vCPUs (AMD EPYC).", "r²SCAN+rVV10 relaxation of the stack in our DFT code (76 atoms): 303 s on 16 vCPUs (AMD EPYC).", "r²SCAN+rVV10 gating of the stack with frozen ions in our DFT code (76 atoms): 293 s on 16 vCPUs (AMD EPYC).", "r²SCAN+rVV10 gating of the stack with relaxed ions in our DFT code (76 atoms): 958 s on 16 vCPUs (AMD EPYC).", "r²SCAN+rVV10 dielectric response of the bulk crystal in our DFT code (8 atoms): 27 s on 16 vCPUs (AMD EPYC)."]}